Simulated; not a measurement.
{"formula": "CuGaS2", "space_group": "I-42d", "property": "the elastic constants, and the bulk, shear and Young's moduli", "method": {"name": "small strains, starting from the crystal as relaxed in PBE+D3", "program": "our DFT code", "run_in": "PBE+D3", "as_run": ["Our DFT code strained the relaxed crystal, in PBE+D3."], "in_general": "The cell is strained slightly along each independent direction, its atoms are relaxed, and the elastic constants are read from the stresses, in the ground state's own method and magnetic order. The moduli are Hill's means for a dense polycrystal at 0 K. They say how a perfect crystal gives at first, and nothing of when it yields or breaks. Our DFT code, VASP or ABINIT gives the forces and stresses, and our own scripts fit the constants to them. Outside our DFT code they also relax the atoms, and they correct VASP's stress for its cutoff."}, "notes": ["Our DFT code strained the relaxed crystal, in PBE+D3."], "structure": {"cell": {"a": 5.302, "c": 10.506}, "sites": [["Cu", "4a", 0, 0, 0], ["Ga", "4b", 0, 0, 0.5], ["S", "8d", 0.247, 0.25, 0.125]], "relaxed_in": "PBE+D3", "starting_structure": "a measured one from the Crystallography Open Database"}, "values": {"bulk_modulus_in_GPa": 85, "shear_modulus_in_GPa": 36, "Young's_modulus_in_GPa": 96}, "notes_on_the_results": {"notes": ["Elastic constants in GPa (atoms relaxed under strains of about 1%, x along a and y in the plane of a and b): C₁₁ = 114, C₁₂ = 69.2, C₁₃ = 70.0, C₃₃ = 115, C₄₄ = 50.7, C₆₆ = 51.4.", "A polycrystal, by Hill's mean: bulk modulus 84.5 GPa, shear modulus 36.4 GPa, Young's modulus 95.6 GPa, Poisson's ratio 0.31."]}, "run_times": {"this_calculation": ["Our DFT code, PBE+D3 relaxation in a fixed cell for the elastic constants, 4 runs (8 atoms, 392 k-points, 5 steps): 17 to 50 s each on 16 vCPUs, summing to 2.1 min."]}}